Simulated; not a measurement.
{"property": "formation energy and charge levels of a defect in a 2D semiconductor or insulator", "host": "monolayer MoSe₂ (2H)", "formula": "MoSe2", "defect": "Pt on a site of Mo", "symbol": "Pt_Mo", "series": ["Atoms on a site of Mo, in monolayer MoSe₂, with what is put in changing", "Monolayers with Pt on the site of a cation, with the host changing"], "method": "Plane-wave PAW DFT in our DFT code, on a free-standing monolayer that repeats only in its plane, with no symmetry and no vibrations. r²SCAN+rVV10 made 91 rough relaxations in a cell of 48 sites at one k-point, from different sites, remade bonds, random moves and net spins, and from the lowest neutral shapes among 120 relaxations in the learned potential PET-MAD and in another. r²SCAN+rVV10 relaxed the lowest few at each charge in the main cell of 108 sites at Γ, and HSE06, which has no dispersion here, relaxed the lowest few of those, and each charge's shape at the next. r²SCAN+rVV10 also tried HSE06's lowest. rev-vdW-DF2 relaxed only r²SCAN+rVV10's lowest, or failing that HSE06's. Each of these three functionals has its own lattice, which is held. Forces were brought under 0.025 eV/Å. The charges from −2 to +2 were tried. The screened hybrid is a single point on HSE06's structure. It is r²SCAN with a share of exact exchange that follows the sheet's calculated screening, from 6% at short range to 100% at long range. Spin–orbit coupling is only in the values that name it, which are single points with any moment along the normal. Each listed charge's lowest state in the main cell was tested by our DFT code's search for lower electronic states. A charged cell is corrected to a lone defect by our own form of the dielectric-slab correction (after Komsa and others, Phys. Rev. X 4, 031044), with r²SCAN+rVV10's static polarisabilities and the far atoms' potentials.", "lab_check_and_known_error": "This kind missed its lab check for levels, sites and ionisation energies, and passed it for the type of doping. The levels were measured by tunnelling in Mo and W dichalcogenides on substrates, while these sheets are free, and are themselves uncertain by 0.1 to 0.35 eV. With spin–orbit shifts added, HSE06's one-electron levels missed 21 measured depths by 0.30 eV on average (14% of the gap, against a mark of 10%), mostly by being shallower, and ordered 87% of clearly different pairs rightly. Its charge transition levels missed 12 by 0.29 eV (15%), the screened hybrid's by 0.27 (14%), and both ordered only 55% rightly. HSE06 had the measured type of doping in 24 of 26 cases, and the site, shape or spin in 10 of 14, some of them measured on thicker crystals, and two hosts' ionisation energies missed by 3% on average. Before doubtful measurements were set aside those were 25 of 29, 10 of 15 and, for three hosts, 6%. No formation energy was checked against a measurement. In r²SCAN+rVV10, and mostly in Mo and W dichalcogenides, a cell about twice as large moved formation energies and levels by 0.02 eV on average (under 1% of the mean energy or gap), though a shallow carrier's can move by 0.2. In that functional VASP repeated 49 formation energies to 0.02 eV on average (0.7% of their mean size), and 99 levels to under 0.01 eV (0.3% of the gap). In 59 cases from across this kind, a search with three times the starts found an HSE06 state that was over 0.1 eV lower (4% of a typical gap) at 10 of 195 charges, by up to 0.85 eV, though at none in a Mo or W dichalcogenide.", "definitions": "A defect counts as named while its guests stay near their sites and no other atom leaves its own by most of a bond. Other defects of the same atoms, such as swaps, weren't searched in full. Charge transition levels are thermodynamic, between the lowest shapes and spins found at each charge, and include the weakly screened energy of charging a sheet in vacuum. Of the band gaps, only the screened hybrid's and G₀W₀'s have that energy too, so a level just beyond another method's edge (a negative depth) can be inside a free sheet's gap. The screened hybrid's depths can be a few tenths of an eV too large, as its gap is mostly wider than G₀W₀'s and lacks spin–orbit coupling. A substrate or a dielectric would narrow the gap, and make donors and acceptors shallower. A carrier spreads over the cell if its mean weight on the outer half of the atoms is over 60% of that on all. A charge that is only such a carrier isn't counted, and a method that doesn't hold a charge has no value for its levels. A defect that is positive at mid-gap acts as a donor, and one that is negative as an acceptor, while a neutral one may still be a deep trap. There two charges are given where a level lies within 0.1 eV, and a neutral defect's spread carrier counts as given up. The screening length is 2π times the in-plane polarisability. One-electron levels are Kohn–Sham eigenvalues above that method's valence band, aligned by the far atoms with no charge correction. They're among the ten bands on either side of the last filled one, less those that spread over the cell. Without spin or spin–orbit coupling each holds two electrons. HSE06's solid reservoirs have r²SCAN+rVV10's cells, which are scaled to its own minimum unless they hold layers, chains or molecules. In a limit that is rich in one of the host's elements, the monolayer sets the other's, and no further compound is considered. A method in which the monolayer is unstable against its elements has no such limits. Heights count from the bent sheet, and nearest atoms are in Å from the defect's middle, with z along the normal. Moments are Hirshfeld's. A small v is a vacancy.", "notes": ["HSE06 suits metals poorly, so its formation energies that rest on metallic Pt are less sure, though the levels don't rest on that. In HSE06, r²SCAN+rVV10 and rev-vdW-DF2 that metal has a cohesion of about 4.9, 6.1 and 5.9 eV an atom.", "Pt_Mo(+2) has another spin within 0.05 eV in HSE06, so its spin is undecided.", "Pt_Mo(+1) is counted, in r²SCAN+rVV10 and the runs that start from it, with a net spin of 1 μB and another shape. There: One Pt lies 0.26 Å along the normal and 0.54 Å sideways from a site of Mo, with 5 Se at 2.43, 2.46 (×2), 2.49 and 2.60 Å and 3 Mo at 2.90, 2.97 and 3.27 Å. From it, that site's other neighbours are 1 Se at 3.49 Å.", "Pt_Mo(+1) has another spin within 0.05 eV in HSE06, so its spin is undecided.", "Pt_Mo(0) has another spin within 0.05 eV in HSE06, so its spin is undecided.", "Pt_Mo(0) has opposed moments in HSE06, which favours them, so it may be a broken-symmetry stand-in for the true spin state. Its largest moment is 0.5 μB there, and 0.4 in r²SCAN+rVV10.", "Pt_Mo(-1) has opposed moments in HSE06, which favours them, so it may be a broken-symmetry stand-in for the true spin state. Its largest moment is 0.6 μB there, and 0.5 in r²SCAN+rVV10.", "Pt_Mo(-2) has opposed moments in HSE06, which favours them, so it may be a broken-symmetry stand-in for the true spin state. Its largest moment is 0.6 μB there, and 0.0 in r²SCAN+rVV10.", "In the screened hybrid the charge -2 is stable over less than 0.15 eV, which is within the method's error."], "host_values": {"lattice_constants_Å": {"HSE06": [3.281], "r²SCAN+rVV10": [3.304], "rev-vdW-DF2": [3.304]}, "bonds_in_HSE06_Å": {"Mo–Se": [2.51]}, "band_gap_eV": {"HSE06": 1.98, "screened hybrid": 2.44, "r²SCAN+rVV10": 1.57, "rev-vdW-DF2": 1.49, "r²SCAN+rVV10 with spin–orbit coupling": 1.46, "G₀W₀ from r²SCAN, on HSE06's structure": 2.18}, "valence_band_from_the_vacuum_eV": {"HSE06": -5.72, "screened hybrid": -5.99, "r²SCAN+rVV10": -5.58, "rev-vdW-DF2": -5.53, "r²SCAN+rVV10 with spin–orbit coupling": -5.48}, "static_screening_length_in_r²SCAN+rVV10_Å": 49.5, "carriers_trapped_by_the_perfect_sheet": {"about": "In the same cells and methods, the sheet with no defect was searched for a pair of holes or of electrons that traps itself, from joined atoms and broken bonds, and in HSE06 for a single carrier, from a few distortions. A positive depth means that they are lower trapped than in the band, and a negative one that the state is metastable. No barrier to trapping was calculated, and none of this was checked against a measurement.", "states": [{"carriers": "an electron", "structure_in_HSE06": "No bond is made or broken. The largest moment is 0.53 μB, on Mo.", "transition": "(0/-1)", "below_the_conduction_band_eV": {"HSE06": -0.29, "screened hybrid": -0.07}}]}, "formation_energy_eV_per_formula_unit": {"HSE06": -2.31, "r²SCAN+rVV10": -2.05, "rev-vdW-DF2": -1.85}}, "formation_energy_when_neutral_eV": {"from fcc Pt and bcc Mo": {"HSE06": 3.88, "r²SCAN+rVV10": 3.86, "rev-vdW-DF2": 3.8}, "on the two limits": "They are lower bounds, since a guest's own compounds with the host's elements may form first, which can raise them by several eV.", "Mo-rich, with Pt from fcc Pt": {"HSE06": 3.88, "r²SCAN+rVV10": 3.86, "rev-vdW-DF2": 3.8}, "Se-rich, with Pt from fcc Pt": {"HSE06": 1.57, "r²SCAN+rVV10": 1.82, "rev-vdW-DF2": 1.95}}, "charge_with_the_Fermi_level_at_mid_gap": {"HSE06": "0", "screened hybrid": "0", "r²SCAN+rVV10": "0", "rev-vdW-DF2": "0"}, "charges_stable_within_the_gap": {"HSE06": [1, 0, -1], "screened hybrid": [1, 0, -1, -2]}, "charge_transition_levels": [{"transition": "(+2/+1)", "caution": "Some of these results are doubtful; see the notes after them.", "from_the_vacuum_eV": {"HSE06": -6.08, "screened hybrid": -6.1, "r²SCAN+rVV10": -6.18, "rev-vdW-DF2": -6.18, "r²SCAN+rVV10 with spin–orbit coupling": -6.17}, "above_the_valence_band_eV": {"HSE06": -0.36, "screened hybrid": -0.12, "r²SCAN+rVV10": -0.6, "rev-vdW-DF2": -0.65, "r²SCAN+rVV10 with spin–orbit coupling": -0.69}, "below_the_conduction_band_eV": {"HSE06": 2.34, "screened hybrid": 2.55, "r²SCAN+rVV10": 2.17, "rev-vdW-DF2": 2.14, "r²SCAN+rVV10 with spin–orbit coupling": 2.15}, "notes_on_the_results": {"caution": ["At the charge +1, r²SCAN+rVV10 has another shape or spin than HSE06, and rev-vdW-DF2 starts from that."]}}, {"transition": "(+1/0)", "caution": "Some of these results are doubtful; see the notes after them.", "from_the_vacuum_eV": {"HSE06": -5.35, "screened hybrid": -5.38, "r²SCAN+rVV10": -5.39, "rev-vdW-DF2": -5.37, "r²SCAN+rVV10 with spin–orbit coupling": -5.39}, "above_the_valence_band_eV": {"HSE06": 0.38, "screened hybrid": 0.6, "r²SCAN+rVV10": 0.19, "rev-vdW-DF2": 0.17, "r²SCAN+rVV10 with spin–orbit coupling": 0.09}, "below_the_conduction_band_eV": {"HSE06": 1.6, "screened hybrid": 1.83, "r²SCAN+rVV10": 1.38, "rev-vdW-DF2": 1.33, "r²SCAN+rVV10 with spin–orbit coupling": 1.37}, "notes_on_the_results": {"caution": ["At the charge +1, r²SCAN+rVV10 has another shape or spin than HSE06, and rev-vdW-DF2 starts from that."]}}, {"transition": "(0/-1)", "from_the_vacuum_eV": {"HSE06": -4.38, "screened hybrid": -4.36, "r²SCAN+rVV10": -4.41, "rev-vdW-DF2": -4.48, "r²SCAN+rVV10 with spin–orbit coupling": -4.41}, "above_the_valence_band_eV": {"HSE06": 1.34, "screened hybrid": 1.62, "r²SCAN+rVV10": 1.17, "rev-vdW-DF2": 1.05, "r²SCAN+rVV10 with spin–orbit coupling": 1.07}, "below_the_conduction_band_eV": {"HSE06": 0.64, "screened hybrid": 0.81, "r²SCAN+rVV10": 0.4, "rev-vdW-DF2": 0.44, "r²SCAN+rVV10 with spin–orbit coupling": 0.39}}, {"transition": "(-1/-2)", "from_the_vacuum_eV": {"HSE06": -3.6, "screened hybrid": -3.56, "r²SCAN+rVV10": -3.59, "rev-vdW-DF2": -3.64, "r²SCAN+rVV10 with spin–orbit coupling": -3.59}, "above_the_valence_band_eV": {"HSE06": 2.12, "screened hybrid": 2.42, "r²SCAN+rVV10": 1.99, "rev-vdW-DF2": 1.89, "r²SCAN+rVV10 with spin–orbit coupling": 1.89}, "below_the_conduction_band_eV": {"HSE06": -0.14, "screened hybrid": 0.01, "r²SCAN+rVV10": -0.42, "rev-vdW-DF2": -0.4, "r²SCAN+rVV10 with spin–orbit coupling": -0.43}, "notes_on_the_results": {"caution": ["In HSE06 and the screened hybrid the perfect sheet's own level for trapped electrons is deeper than this one or within 0.2 eV of it, so in this step the defect holds them little better, if at all."]}}], "agreement_of_the_methods": "HSE06, r²SCAN+rVV10 and rev-vdW-DF2 agree on the sign of the formation energy from the elements, and span 0.08 eV, or 2% of the largest. HSE06, screened hybrid, r²SCAN+rVV10 and rev-vdW-DF2 agree on its charge at mid-gap. From the vacuum, the 4 functionals' (+2/+1) levels span 0.10 eV, or 5% of HSE06's gap. From the vacuum, the 4 functionals' (+1/0) levels span 0.04 eV, or 2% of HSE06's gap. From the vacuum, the 4 functionals' (0/-1) levels span 0.12 eV, or 6% of HSE06's gap. From the vacuum, the 4 functionals' (-1/-2) levels span 0.08 eV, or 4% of HSE06's gap.", "states": [{"charge": 2, "method": "HSE06", "net_spin_μB": 2, "structure": "One Pt lies 0.22 Å sideways from a site of Mo, with 6 Se at 2.49 (×4) and 2.56 (×2) Å and 4 Mo at 3.13 (×2) and 3.42 (×2) Å.", "largest_moments_μB": ["Mo 0.48", "Mo 0.48", "Mo 0.40", "Mo 0.40", "Pt 0.13", "Mo 0.06", "Mo 0.06"], "Bader_charges_e": ["Pt -0.12"], "one_electron_levels_in_the_gap_eV": {"HSE06": ["0.03: up, filled, 65% on Mo, 31% on Se", "1.12: up, empty, 53% on Mo, 36% on Se, 11% on Pt", "1.20: up, empty, 71% on Se, 22% on Pt, 8% on Mo", "1.59: up, empty, 65% on Se, 25% on Pt, 10% on Mo", "1.65: up, empty, 74% on Mo, 25% on Se", "1.91: up, empty, 68% on Mo, 32% on Se", "1.96: up, empty, 61% on Mo, 38% on Se", "1.15: down, empty, 62% on Mo, 32% on Se, 6% on Pt", "1.19: down, empty, 69% on Mo, 25% on Se, 6% on Pt", "1.24: down, empty, 50% on Mo, 39% on Se, 12% on Pt", "1.28: down, empty, 71% on Se, 21% on Pt, 8% on Mo", "1.68: down, empty, 65% on Se, 24% on Pt, 10% on Mo"], "r²SCAN+rVV10 with spin–orbit coupling": ["0.03: filled", "0.52: empty", "0.57: empty", "0.60: empty", "0.72 (×2): empty", "0.77: empty", "1.05: empty", "1.11: empty", "1.17: empty", "1.40: empty", "1.45: empty"]}, "charge_correction_eV": 2.87, "nearest_atoms": ["Pt 0.00 0.00 0.00", "Se -1.76 -1.02 -1.55", "Se -1.76 -1.02 1.55", "Se -0.23 1.87 1.63", "Se -0.23 1.87 -1.63", "Se 1.50 -1.14 1.63", "Se 1.50 -1.14 -1.63", "Mo 3.13 -0.15 0.00", "Mo 1.44 2.78 0.00", "Mo -3.55 -0.08 0.00", "Mo -1.85 -3.03 0.00", "Mo -1.91 2.83 0.00", "Mo 1.50 -3.08 0.00"], "next_states_found": [{"higher_by_eV": {"HSE06": 0.0}, "net_spin_μB": 0, "structure": "One Pt lies 0.23 Å sideways from a site of Mo, with 6 Se at 2.49 (×4) and 2.56 (×2) Å and 4 Mo at 3.13 (×2) and 3.42 (×2) Å. Its moments are opposed (a broken-symmetry state), so this isn't a true gap between multiplets."}, {"higher_by_eV": {"HSE06": 0.04}, "net_spin_μB": 2, "structure": "One Pt lies 0.14 Å along the normal and 0.39 Å sideways from a site of Mo, with 6 Se at 2.45 (×2), 2.48, 2.52, 2.58 and 3.06 Å and 3 Mo at 2.98, 3.09 and 3.17 Å."}]}, {"charge": 1, "method": "HSE06", "net_spin_μB": 3, "structure": "One Pt lies 0.13 Å along the normal and 0.49 Å sideways from a site of Mo, with 6 Se at 2.44 (×2), 2.46 (×2), 2.64 and 3.06 Å and 4 Mo at 2.93 (×2) and 3.44 (×2) Å.", "largest_moments_μB": ["Se 0.54", "Mo 0.45", "Mo 0.45", "Mo 0.42", "Mo 0.42", "Pt 0.23", "Se 0.23"], "Bader_charges_e": ["Pt -0.10"], "one_electron_levels_in_the_gap_eV": {"HSE06": ["0.07: up, filled, 66% on Mo, 30% on Se", "0.20: up, filled, 54% on Mo, 38% on Se, 9% on Pt", "1.38: up, empty, 54% on Mo, 35% on Se, 11% on Pt", "1.75: up, empty, 74% on Mo, 26% on Se", "1.16: down, empty, 74% on Se, 15% on Mo, 11% on Pt", "1.23: down, empty, 63% on Mo, 32% on Se, 5% on Pt", "1.41: down, empty, 67% on Mo, 28% on Se, 5% on Pt", "1.62: down, empty, 45% on Mo, 42% on Se, 13% on Pt"], "r²SCAN+rVV10 with spin–orbit coupling": ["0.04: filled", "0.11 (×2): filled", "0.57: empty", "0.60: empty", "0.79: empty", "0.96: empty", "1.04: empty", "1.34: empty"]}, "charge_correction_eV": 0.72, "nearest_atoms": ["Pt 0.00 0.00 -0.14", "Se 0.00 2.28 -1.47", "Se 1.79 -0.50 -1.72", "Se -1.79 -0.50 -1.72", "Se 1.71 -0.45 1.58", "Se -1.71 -0.45 1.58", "Se 0.00 2.45 1.69", "Mo 1.71 -2.38 -0.05", "Mo -1.71 -2.38 -0.05", "Mo -1.69 3.39 0.05", "Mo 1.69 3.39 0.05", "Mo -3.40 0.50 -0.03", "Mo 3.40 0.50 -0.03", "Se 0.00 -3.31 -1.68", "Se 0.00 -3.28 1.59"], "next_states_found": [{"higher_by_eV": {"HSE06": 0.01}, "net_spin_μB": 1, "structure": "One Pt lies 0.26 Å along the normal and 0.53 Å sideways from a site of Mo, with 5 Se at 2.42, 2.45 (×2), 2.48 and 2.58 Å and 3 Mo at 2.89, 2.97 and 3.22 Å. From it, that site's other neighbours are 1 Se at 3.47 Å."}, {"higher_by_eV": {"HSE06": 0.02}, "net_spin_μB": 1, "structure": "One Pt lies 0.14 Å along the normal and 0.51 Å sideways from a site of Mo, with 5 Se at 2.44 (×2), 2.47 (×2) and 2.61 Å and 4 Mo at 2.92 (×2) and 3.45 (×2) Å. From it, that site's other neighbours are 1 Se at 3.12 Å. Its moments are opposed (a broken-symmetry state), so this isn't a true gap between multiplets."}]}, {"charge": 0, "method": "HSE06", "net_spin_μB": 0, "structure": "One Pt lies 0.27 Å along the normal and 0.61 Å sideways from a site of Mo, with 5 Se at 2.43 (×2), 2.45 (×2) and 2.59 Å and 4 Mo at 2.86 (×2) and 3.47 (×2) Å. From it, that site's other neighbours are 1 Se at 3.50 Å.", "largest_moments_μB": ["Mo -0.46", "Mo 0.46", "Mo 0.42", "Mo -0.42", "Mo -0.06", "Mo 0.06", "Mo -0.06"], "Bader_charges_e": ["Pt -0.08"], "one_electron_levels_in_the_gap_eV": {"HSE06": ["0.28: up, filled, 59% on Mo, 35% on Se, 6% on Pt", "0.35: up, filled, 77% on Se, 20% on Mo", "1.43: up, empty, 65% on Mo, 30% on Se", "1.63: up, empty, 54% on Mo, 36% on Se, 10% on Pt", "0.28: down, filled, 59% on Mo, 35% on Se, 6% on Pt", "0.35: down, filled, 77% on Se, 20% on Mo", "1.43: down, empty, 65% on Mo, 30% on Se", "1.63: down, empty, 53% on Mo, 36% on Se, 10% on Pt"], "r²SCAN+rVV10 with spin–orbit coupling": ["0.23 (×2): filled", "0.29 (×2): filled", "0.90 (×2): empty", "1.14 (×2): empty"]}, "nearest_atoms": ["Pt 0.00 0.00 -0.30", "Se 0.00 2.36 -1.37", "Se 1.66 -0.32 1.47", "Se -1.66 -0.32 1.47", "Se 1.85 -0.41 -1.82", "Se -1.85 -0.41 -1.82", "Se 0.00 2.73 1.89", "Mo 1.73 -2.28 -0.12", "Mo -1.73 -2.27 -0.12", "Mo -1.66 3.51 0.14", "Mo 1.66 3.51 0.14", "Mo -3.41 0.61 -0.05", "Mo 3.41 0.61 -0.05", "Se 0.00 -3.21 -1.74", "Se 0.00 -3.15 1.53"], "next_states_found": [{"higher_by_eV": {"HSE06": 0.01}, "net_spin_μB": 2, "structure": "One Pt lies 0.27 Å along the normal and 0.59 Å sideways from a site of Mo, with 5 Se at 2.43 (×2), 2.45 (×2) and 2.59 Å and 4 Mo at 2.87 (×2) and 3.47 (×2) Å. From it, that site's other neighbours are 1 Se at 3.50 Å."}, {"higher_by_eV": {"HSE06": 0.16}, "net_spin_μB": 0, "structure": "One Pt lies 0.26 Å along the normal and 0.60 Å sideways from a site of Mo, with 5 Se at 2.42, 2.44 (×2), 2.46 and 2.58 Å and 3 Mo at 2.84, 2.95 and 3.18 Å. From it, that site's other neighbours are 1 Se at 3.46 Å."}]}, {"charge": -1, "method": "HSE06", "net_spin_μB": 1, "structure": "One Pt lies 0.27 Å along the normal and 0.65 Å sideways from a site of Mo, with 5 Se at 2.43 (×4) and 2.59 Å and 3 Mo at 2.83, 2.85 and 3.46 Å. From it, that site's other neighbours are 1 Se at 3.51 Å.", "largest_moments_μB": ["Mo 0.56", "Mo 0.54", "Mo -0.54", "Mo 0.23", "Mo 0.07", "Mo -0.06", "Pt 0.06"], "Bader_charges_e": ["Pt -0.07"], "one_electron_levels_in_the_gap_eV": {"HSE06": ["0.37: up, filled, 62% on Se, 33% on Mo, 6% on Pt", "0.41: up, filled, 50% on Se, 46% on Mo", "0.58: up, filled, 60% on Mo, 34% on Se, 5% on Pt", "1.72: up, empty, 54% on Mo, 36% on Se, 10% on Pt", "0.48: down, filled, 71% on Se, 23% on Mo, 5% on Pt", "0.62: down, filled, 60% on Mo, 37% on Se", "1.52: down, empty, 64% on Mo, 31% on Se, 5% on Pt", "1.86: down, empty, 49% on Mo, 41% on Se, 11% on Pt"], "r²SCAN+rVV10 with spin–orbit coupling": ["0.30: filled", "0.41 (×2): filled", "0.61 (×2): filled", "1.00: empty", "1.26: empty", "1.35: empty"]}, "charge_correction_eV": 0.72, "nearest_atoms": ["Pt 0.00 0.00 0.31", "Se 2.09 -1.13 1.35", "Se 0.64 1.57 -1.43", "Se -1.07 -1.27 -1.47", "Se -1.26 -1.40 1.83", "Se 0.64 1.80 1.81", "Se 2.41 -1.33 -1.88", "Mo -2.80 -0.36 0.13", "Mo -1.04 2.65 0.12", "Mo 2.26 -3.15 -0.15", "Mo 3.95 -0.30 -0.13", "Mo -1.14 -3.25 0.05", "Mo 2.32 2.69 0.05", "Se -2.72 1.62 1.74", "Se -2.67 1.58 -1.52"], "next_states_found": [{"higher_by_eV": {"HSE06": 0.22}, "net_spin_μB": 3, "structure": "One Pt lies 0.27 Å along the normal and 0.62 Å sideways from a site of Mo, with 5 Se at 2.42 (×2), 2.44 (×2) and 2.59 Å and 3 Mo at 2.84, 2.88 and 3.45 Å. From it, that site's other neighbours are 1 Se at 3.54 Å."}]}, {"charge": -2, "method": "HSE06", "net_spin_μB": 0, "structure": "One Pt lies 0.28 Å along the normal and 0.67 Å sideways from a site of Mo, with 5 Se at 2.42 (×4) and 2.56 Å and 2 Mo at 2.83 Å. From it, that site's other neighbours are 1 Se at 3.54 Å.", "largest_moments_μB": ["Mo 0.60", "Mo -0.59", "Mo -0.59", "Mo 0.59", "Mo 0.08", "Mo -0.07", "Mo -0.07"], "Bader_charges_e": ["Pt -0.07"], "one_electron_levels_in_the_gap_eV": {"HSE06": ["0.57: up, filled, 58% on Se, 39% on Mo", "0.63: up, filled, 61% on Mo, 36% on Se", "0.68: up, filled, 55% on Se, 38% on Mo, 7% on Pt", "1.92: up, empty, 54% on Mo, 36% on Se, 10% on Pt", "0.49: down, filled, 66% on Mo, 31% on Se", "0.58: down, filled, 70% on Se, 25% on Mo, 5% on Pt", "0.91: down, filled, 54% on Mo, 41% on Se", "1.93: down, empty, 51% on Mo, 40% on Se, 9% on Pt"], "r²SCAN+rVV10 with spin–orbit coupling": ["0.56 (×2): filled", "0.64 (×2): filled", "0.86 (×2): filled", "1.43 (×2): empty"]}, "charge_correction_eV": 2.91, "nearest_atoms": ["Pt 0.00 0.00 0.32", "Se 2.04 -1.18 1.31", "Se -1.02 -1.33 -1.43", "Se 0.64 1.55 -1.43", "Se -1.23 -1.45 1.82", "Se 0.64 1.79 1.82", "Se 2.39 -1.38 -1.89", "Mo -1.05 2.62 0.13", "Mo -2.80 -0.40 0.13", "Mo 2.29 -3.24 -0.13", "Mo 3.95 -0.37 -0.13", "Se -2.72 1.57 1.74", "Mo 2.31 2.67 0.06", "Mo -1.16 -3.34 0.06", "Se -2.66 1.54 -1.51"], "next_states_found": [{"higher_by_eV": {"HSE06": 0.15}, "net_spin_μB": 2, "structure": "One Pt lies 0.27 Å along the normal and 0.66 Å sideways from a site of Mo, with 5 Se at 2.43 (×4) and 2.58 Å and 2 Mo at 2.84 Å. From it, that site's other neighbours are 1 Se at 3.56 Å. Its moments are opposed (a broken-symmetry state), so this isn't a true gap between multiplets."}]}], "lowest_neutral_shapes_of_the_search": [{"method": "r²SCAN+rVV10, roughly, in the small cell", "above_the_lowest_eV": 0.0, "net_spin_μB": 2, "structure": "One Pt lies 0.27 Å along the normal and 0.61 Å sideways from a site of Mo, with 5 Se at 2.44 (×2), 2.46 (×2) and 2.60 Å and 4 Mo at 2.87 (×2) and 3.48 (×2) Å. From it, that site's other neighbours are 1 Se at 3.51 Å."}, {"method": "r²SCAN+rVV10, roughly, in the small cell", "above_the_lowest_eV": 0.41, "net_spin_μB": 0, "structure": "One Pt lies 0.35 Å sideways from a site of Mo, with 6 Se at 2.48 (×4) and 2.58 (×2) Å and 2 Mo at 3.05 Å."}, {"method": "r²SCAN+rVV10, roughly, in the small cell", "above_the_lowest_eV": 0.45, "net_spin_μB": 4, "structure": "One Pt lies 0.49 Å sideways from a site of Mo, with 6 Se at 2.46 (×4), 2.86 and 2.89 Å and 4 Mo at 2.94, 2.98, 3.42 and 3.46 Å."}, {"method": "r²SCAN+rVV10, roughly, in the small cell", "above_the_lowest_eV": 1.94, "net_spin_μB": 0, "structure": "One Se lies 0.21 Å beyond the sheet's outer plane of atoms, in line with a site of Mo along the normal, with 1 Pt at 2.35 Å and 2 Se at 2.40 Å. One Pt lies 0.44 Å along the normal and 0.66 Å sideways from a site of Mo, with 4 Se at 2.35, 2.39, 2.46 and 2.52 Å and 3 Mo at 2.75, 2.87 and 3.20 Å. From it, that site's other neighbours are 2 Se at 3.54 and 3.63 Å. A site of Se is empty, and around it Mo–Mo is 2.99 Å, against 3.30 Å in the perfect sheet. Those two sites are 2.53 Å apart. The sheet bends by 0.2 Å across the cell."}], "run_times": ["r²SCAN+rVV10 single point in our DFT code (48 atoms): 16 s on 4 vCPUs (AMD EPYC).", "r²SCAN+rVV10 rough relaxations of the search, up to eight in turn, in our DFT code, 21 runs (48 atoms): 82 to 1,599 s each on 4 vCPUs (AMD EPYC, Intel Xeon).", "relaxations with a learned potential, and not DFT (48 atoms): 13 s on one shared H100.", "relaxations with the learned potential PET-MAD, and not DFT (48 atoms): 116 s on 16 vCPUs (AMD EPYC).", "r²SCAN+rVV10 single point in our DFT code, 7 runs (108 atoms): 47 to 204 s each on 16 vCPUs (AMD EPYC, Intel Xeon).", "r²SCAN+rVV10 relaxation in our DFT code, 16 runs (108 atoms): 73 to 487 s each on 16 vCPUs (AMD EPYC, Intel Xeon).", "HSE06 single point in our DFT code (108 atoms): 18 s on one H200.", "HSE06 relaxation in our DFT code, 22 runs (108 atoms): 12 to 42 s each on one H200.", "HSE06 search for a lower electronic state in our DFT code, 5 runs (108 atoms): 40 to 47 s each on one H200.", "HSE06 search for a lower electronic state in our DFT code, 2 runs (108 atoms): 888 to 1,105 s each on 32 vCPUs (AMD EPYC).", "r²SCAN+rVV10 search for a lower electronic state in our DFT code, 9 runs (108 atoms): 303 to 10,267 s each on 16 vCPUs (AMD EPYC, Intel Xeon).", "screened hybrid single point in our DFT code (108 atoms): 43 s on one H200.", "screened hybrid single point with a search for a lower electronic state in our DFT code, 4 runs (108 atoms): 140 to 156 s each on one H200.", "rev-vdW-DF2 single point in our DFT code (108 atoms): 30 s on 16 vCPUs (AMD EPYC).", "rev-vdW-DF2 relaxation with a search for a lower electronic state in our DFT code, 5 runs (108 atoms): 167 to 504 s each on 16 vCPUs (AMD EPYC, Intel Xeon).", "r²SCAN+rVV10 spin–orbit single point in our DFT code (108 atoms): 20 s on one H200.", "r²SCAN+rVV10 spin–orbit single point with a search for a lower electronic state in our DFT code, 3 runs (108 atoms): 53 to 65 s each on one H200.", "r²SCAN+rVV10 spin–orbit single point with a search for a lower electronic state in our DFT code (108 atoms): 64 s on one H100.", "screened hybrid single point with a search for a lower electronic state in our DFT code, in which at least one calculation stopped for want of memory (108 atoms): 2,702 s on 16 vCPUs (AMD EPYC 9755).", "screened hybrid single point with a search for a lower electronic state in our DFT code (108 atoms): 5,058 s on 60 vCPUs (Intel Xeon).", "r²SCAN+rVV10 spin–orbit single point with a search for a lower electronic state in our DFT code (108 atoms): 770 s on 32 vCPUs (AMD EPYC)."]}